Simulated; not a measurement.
{"formula": "Tl3Pm2ErTe6", "space_group": "C2/m", "property": "refractive index and optical absorption", "method": {"name": "r²SCAN+rVV10 by independent particles, moved to HSE06's gap, without excitons, local fields, phonons or spin–orbit coupling", "program": "our DFT code", "known_error": "We have no test with 4f electrons held in the core, and in our tests on 54 other crystals with direct gaps over 1.2 eV, it missed the refractive index measured below the gap by 3% on average."}, "notes": ["The onsets share the error of HSE06's gap. In our tests on six semiconductors with 4f electrons in the core, HSE06's gap was narrower than the measured one, mostly an edge of absorption, by 0.35 eV on average and by up to 0.6.", "Coordinates of k are in the reciprocal axes of the conventional cell.", "The remaining notes are on the crystal's structure and ground state.", "Pm and Er are calculated as trivalent, with their 4f electrons held in the core, so those moments and levels are left out. Their PAW files are pslibrary's, regenerated with an added f projector that was set by agreement with VASP.", "Without spin–orbit coupling, a narrow gap in r²SCAN+rVV10 of a compound of Sb, Te, Hg or Tl can be too wide as well as too narrow.", "With spin–orbit coupling a gap in r²SCAN+rVV10 is usually too narrow, so it needn't be nearer the real one than the gap without.", "The ground state's values with spin–orbit coupling are our DFT code's without it, plus the changes that VASP finds in r²SCAN, since our DFT code can't add it with our PAW files that hold 4f electrons in the core."], "caution": "Some of these results are doubtful; see the notes after them.", "values": {"refractive_index_at_long_wavelengths": 3.02, "electronic_permittivity": 9.11, "refractive_index_at_589_nm": 3.57, "refractive_index_at_589_nm_by_polarisation": {"along b": 3.56, "at 4° from a": 3.56, "nearly perpendicular to the ab plane": 3.59}, "birefringence_at_long_wavelengths": 0.041, "birefringence_at_589_nm": 0.03, "abbe_number": null, "onset_of_direct_absorption_at_1_per_μm_eV": 2.21, "onset_above_band_gap_eV": 1.28, "onset_of_direct_absorption_at_10_per_μm_eV": 2.73, "direct_absorption_at_589_nm_per_μm": 0.16, "efficiency_of_an_ideal_solar_cell_0.5_μm_thick_by_direct_absorption_percent": 6.2}, "structure": {"cell": {"a": 7.723, "b": 13.374, "c": 8.481, "beta": 107.66}, "sites": [["Tl", "2a", 0, 0, 0], ["Tl", "4g", 0, 0.3304, 0], ["Pm", "4h", 0, 0.1662, 0.5], ["Er", "2d", 0, 0.5, 0.5], ["Te", "4i", 0.2487, 0, 0.7207], ["Te", "8j", 0.235, 0.3375, 0.7179]], "relaxed_in": "r²SCAN+rVV10", "starting_structure": "a calculated one from the Alexandria database"}, "ground_state": {"method": "r²SCAN+rVV10", "program": "our DFT code", "energy_above_hull_meV_per_atom": 2, "magnetic_order_without_4f_moments": "none"}, "notes_on_the_results": {"notes": ["Every transition is moved up by 0.23 eV, which makes the least direct gap 1.66 eV, as in HSE06. The band gap in HSE06 is 0.93 eV, and without phonons nothing is absorbed between the two.", "The transition across r²SCAN+rVV10's least direct gap, at the zone-boundary point k = (0, 0, 0.5), is forbidden or nearly so: its Kane energy 2|p|²/m is under 0.01 eV. The first transition at that point whose mean Kane energy is 1 eV or more lies 1.00 eV higher.", "Direct absorption that is under 1 per μm, but can still matter in a thick piece, begins at the least direct gap of 1.66 eV.", "The polarisations' onsets lie close together: their spread, from where one reaches 1 per μm to where all do, is 0.03 eV.", "Up to 9 eV, the mean ε₂, smoothed by 0.1 eV, has peaks of 13 at 3.0 eV and 19 at 4.2 eV.", "Light of 589 nm lies above the direct gap, so the index there is the real part of a complex one, which we haven't tested and which can change fast with the wavelength. The mean index rises by 0.5946 from 656 to 486 nm, for an Abbe number of 4.3, which doesn't count, since the crystal absorbs at or near those wavelengths.", "Sunlight (AM1.5G) offers 51.7 mA/cm² above the band gap of 0.93 eV, of which a film 500 nm thick on a mirror, with no reflection at its front, absorbs 11.1 by direct transitions. With only the radiative loss of a perfect absorber with that gap, a film's efficiency would be 6.2%. With so indirect a gap a real film also absorbs with a phonon's help, as silicon does, and could be far more efficient.", "If p, d or f levels of Tl and Te form a band edge, spin–orbit coupling mixes them, which can brighten a weak or forbidden transition, though not one that parity forbids. The 4f electrons of Pm and Er are held in the core, so every transition from or to them is missing, and the real crystal can absorb light below these onsets.", "Spin–orbit coupling, which is left out, narrows the least direct gap by an estimated 0.21 eV, and may move the onsets by as much. The absorption at 589 nm could then be much stronger.", "The remaining notes are on the crystal's structure and ground state.", "The ground state's band edges weren't searched for again with spin–orbit coupling, so its gap with that may be too wide."]}, "run_times": {"this_property": ["Our DFT code, HSE06 single point with band energies (12 atoms, 36 k-points, bands at 4 k-points): 93 s on 32 vCPUs (AMD EPYC).", "Our DFT code, r²SCAN+rVV10 single point with independent-particle optics (12 atoms, 100 k-points, 171 bands, k·p interpolation between the k-points): 69 s on 16 vCPUs (Intel Xeon).", "Our DFT code, r²SCAN+rVV10 single point with independent-particle optics (12 atoms, 100 k-points, 1 k-point for the optics, 36 empty bands): 19 s on 16 vCPUs (Intel Xeon).", "Together these used 73 vCPU-minutes."]}}